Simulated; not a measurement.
{"material": "amorphous Si₇₆B₂₄ oxide", "family": "silicate glasses and oxynitrides", "design": {"base": "Si", "second": "B", "second_percent": 24, "third": null, "third_percent": 0, "fourth": null, "fourth_percent": 0, "nitrogen": 0}, "nominal_atomic_percent": {"B": 8.33, "O": 65.28, "Si": 26.39}, "method": "One cell of this glass, which learned potentials quenched from the melt and DFT then relaxed. One cell's values scatter about the glass's. Springs kept the hot anions from pairing. So fast a quench leaves more disorder than a real glass has, and the composition may really crystallise or unmix. VASP then calculated the cells in r²SCAN+rVV10 at one k-point, without spin. A cell counts as relaxed if no force is over 0.15 eV/Å. A learned potential proposes how the ions follow a strain or a field, and directions in which it slides are pinned. That can leave one cell's modulus a fifth too high. The moduli are Voigt's averages, an upper bound. Neighbours are counted within 1.32 times the cation's usual distance to its three nearest anions, and their means are over the cations. The mean bond length averages each kind of bond's median. The formation energy is from the elements' crystals and molecules, whose runs had their own cutoff and k-meshes, with no correction. The electrons' responses are plain r²SCAN's. The spectrum is of independent electrons on a finer mesh, with the empty bands raised by HSE06's shift. Tauc's line is fitted where α is 30,000 to 200,000 per cm, and no gap is given where it ends well below the cells' lowest transitions. The index is at 633 nm, from ε∞ in a finite field, with that spectrum's dispersion.", "check_against_measurements": {"summary": "Against measurements on dense films and bulk glasses of oxides and oxynitrides, this method's mean error, and its root-mean-square error in a change, were: density 1% low and 5% (45 cases); Young's modulus 18% low and 21% (29 cases); index 1% high and 3% (34 cases); dielectric constant κ 3% low and 37% (76 cases); Tauc gap 13% low and 23% (31 cases, and 1 with no value). Over amorphous materials of all sorts, they were 1% high and 2% for 50 bond lengths, and 1% high and 13% for 53 coordination numbers. No formation energy or thermal conductivity was compared.", "properties": {"density": {"bar": "met", "least_change_taken_as_resolved": "12%"}, "Young's modulus": {"bar": "missed, with an error in a change of 21% (23% among films), against a bar of 11% and 64% for predicting no change", "least_change_taken_as_resolved": "26%"}, "refractive index": {"bar": "missed, with an error in a change of 4.1% among films, against a bar of 3.5% and 19% for predicting no change", "least_change_taken_as_resolved": "7%"}, "dielectric constant κ": {"bar": "missed, with an error in a change of 37% (45% among films), against a bar of 15% and 90% for predicting no change", "least_change_taken_as_resolved": "57%"}, "Tauc gap": {"bar": "missed, with an error in a change of 23%, against a bar of 9% and 39% for predicting no change", "least_change_taken_as_resolved": "26%"}, "mean bond length": {"bar": "missed, with an error in a change of 2.7% among films, against a bar of 2% and 22% for predicting no change", "least_change_taken_as_resolved": "4%"}, "mean coordination number": {"bar": "missed, with an error in a change of 13% (15% among films), against a bar of 10% and 69% for predicting no change", "least_change_taken_as_resolved": "17%"}}}, "atoms_in_the_cell": {"B": 8, "O": 64, "Si": 26}, "density_g_per_cm3": 2.079, "youngs_modulus_gpa": 50.037, "mean_coordination": 3.765, "mean_bond_length_angstrom": 1.576, "formation_energy_ev_per_atom": -2.853, "bulk_modulus_gpa": 24.708, "shear_modulus_gpa": 21.522, "failures": [], "structure_from_the_learned_potential": {"cubic_cell_side_angstrom": 11.398, "positions_angstrom": {"B": [[10.675, 3.994, 5.744], [5.284, 1.24, 1.704], [3.61, 3.808, 6.697], [9.894, 10.715, 9.156], [0.103, 9.108, 2.076], [6.7, 9.433, 5.52], [1.637, 0.924, 3.256], [4.073, 1.485, 6.023]], "O": [[7.748, 2.534, 10.428], [10.562, 9.883, 10.004], [9.745, 7.567, 4.106], [7.156, 6.394, 7.237], [0.416, 0.459, 11.121], [5.153, 0.831, 5.538], [4.703, 6.088, 1.293], [0.591, 7.591, 5.353], [0.002, 3.794, 6.901], [10.234, 10.766, 5.38], [7.362, 8.251, 5.332], [3.373, 3.984, 1.608], [9.978, 10.418, 7.837], [3.489, 9.754, 7.565], [5.828, 3.843, 0.474], [9.505, 7.028, 6.495], [5.701, 0.967, 2.979], [11.224, 1.183, 7.092], [0.697, 0.689, 4.204], [9.254, 0.448, 9.636], [9.499, 10.664, 0.824], [3.975, 1.506, 1.368], [4.866, 5.715, 4.01], [3.455, 3.568, 8.038], [5.214, 2.573, 9.748], [5.573, 4.961, 8.609], [7.727, 9.249, 10.816], [7.959, 5.673, 4.791], [6.878, 5.358, 2.462], [1.115, 10.377, 6.723], [3.454, 5.064, 6.212], [5.924, 7.813, 2.78], [9.669, 1.027, 3.403], [0.545, 9.606, 0.886], [7.566, 1.593, 4.799], [3.991, 2.836, 5.833], [10.96, 9.982, 3.013], [6.802, 10.452, 4.593], [3.788, 4.7, 10.492], [0.739, 2.415, 9.191], [4.844, 7.463, 7.801], [10.764, 5.201, 5.094], [5.93, 9.626, 6.626], [8.478, 3.468, 3.217], [11.309, 7.741, 2.129], [1.863, 2.189, 2.83], [6.99, 10.04, 1.79], [4.393, 9.845, 2.563], [6.498, 7.152, 9.776], [10.319, 2.504, 11.032], [9.615, 2.771, 8.532], [6.18, 1.275, 0.657], [9.416, 5.748, 2.409], [5.341, 8.693, 0.318], [1.689, 2.596, 0.24], [8.811, 8.213, 1.614], [3.307, 7.533, 5.322], [3.049, 0.826, 6.638], [2.189, 5.98, 3.93], [9.89, 2.948, 5.296], [5.569, 9.536, 9.217], [3.184, 10.269, 4.973], [2.307, 11.271, 2.699], [2.058, 8.689, 3.292]], "Si": [[2.693, 10.64, 6.48], [9.187, 2.057, 9.929], [10.945, 10.54, 0.035], [6.017, 6.484, 8.365], [1.912, 7.527, 4.43], [6.251, 2.525, 11.015], [4.425, 4.67, 0.59], [11.114, 2.552, 7.916], [7.965, 6.865, 5.933], [2.72, 2.526, 1.494], [0.466, 2.034, 10.757], [8.916, 2.256, 4.186], [10.567, 6.818, 5.294], [10.703, 11.283, 3.933], [9.796, 7.31, 2.517], [4.48, 3.94, 9.222], [5.575, 6.252, 2.651], [6.275, 8.653, 10.38], [3.549, 5.954, 4.886], [5.647, 9.113, 1.862], [4.938, 9.089, 7.779], [6.321, 0.613, 4.446], [8.218, 5.057, 3.284], [3.025, 10.008, 3.394], [11.021, 11.023, 6.766], [8.287, 9.584, 0.913]]}}, "structure_relaxed_by_dft": {"cubic_cell_side_angstrom": 11.371, "positions_angstrom": {"B": [[10.664, 3.975, 5.715], [5.269, 1.247, 1.715], [3.588, 3.803, 6.674], [9.863, 10.686, 9.148], [0.136, 9.07, 2.082], [6.681, 9.396, 5.503], [1.618, 0.941, 3.261], [4.049, 1.473, 6.012]], "O": [[7.721, 2.539, 10.392], [10.553, 9.854, 9.985], [9.718, 7.547, 4.083], [7.134, 6.366, 7.218], [0.43, 0.464, 11.103], [5.138, 0.82, 5.547], [4.692, 6.103, 1.282], [0.594, 7.583, 5.315], [0.018, 3.775, 6.873], [10.182, 10.738, 5.366], [7.343, 8.215, 5.308], [3.37, 4.001, 1.635], [9.931, 10.393, 7.824], [3.471, 9.72, 7.546], [5.805, 3.845, 0.469], [9.487, 7.012, 6.476], [5.681, 0.975, 2.991], [11.211, 1.167, 7.079], [0.675, 0.69, 4.203], [9.225, 0.442, 9.637], [9.504, 10.64, 0.836], [3.963, 1.524, 1.38], [4.87, 5.696, 3.994], [3.434, 3.563, 8.016], [5.176, 2.556, 9.733], [5.559, 4.94, 8.606], [7.72, 9.251, 10.785], [7.944, 5.641, 4.775], [6.878, 5.373, 2.427], [1.09, 10.323, 6.694], [3.443, 5.062, 6.189], [5.909, 7.817, 2.796], [9.633, 1.009, 3.372], [0.573, 9.579, 0.895], [7.554, 1.577, 4.811], [3.955, 2.824, 5.809], [10.952, 9.937, 3.019], [6.774, 10.415, 4.575], [3.756, 4.691, 10.472], [0.748, 2.412, 9.174], [4.824, 7.435, 7.796], [10.749, 5.189, 5.072], [5.917, 9.587, 6.615], [8.43, 3.442, 3.2], [11.301, 7.699, 2.123], [1.855, 2.212, 2.852], [6.999, 10.031, 1.802], [4.388, 9.851, 2.551], [6.492, 7.139, 9.762], [10.295, 2.503, 11.013], [9.599, 2.756, 8.506], [6.168, 1.277, 0.665], [9.414, 5.712, 2.397], [5.344, 8.687, 0.329], [1.685, 2.605, 0.26], [8.8, 8.183, 1.593], [3.312, 7.527, 5.276], [3.02, 0.815, 6.628], [2.186, 5.962, 3.895], [9.877, 2.934, 5.262], [5.553, 9.522, 9.198], [3.16, 10.245, 4.954], [2.288, 11.265, 2.692], [2.052, 8.676, 3.248]], "Si": [[2.667, 10.602, 6.464], [9.162, 2.055, 9.909], [10.947, 10.512, 0.041], [6.004, 6.461, 8.355], [1.912, 7.513, 4.389], [6.229, 2.522, 10.988], [4.404, 4.679, 0.593], [11.1, 2.54, 7.896], [7.946, 6.837, 5.915], [2.712, 2.545, 1.513], [0.472, 2.039, 10.741], [8.891, 2.237, 4.168], [10.546, 6.801, 5.272], [10.664, 11.242, 3.919], [9.783, 7.278, 2.495], [4.451, 3.928, 9.206], [5.57, 6.255, 2.638], [6.269, 8.645, 10.358], [3.544, 5.939, 4.857], [5.65, 9.114, 1.87], [4.921, 9.063, 7.765], [6.302, 0.606, 4.451], [8.202, 5.035, 3.262], [3.014, 10.0, 3.372], [10.975, 10.985, 6.75], [8.285, 9.569, 0.912]]}}, "run_times": ["melt and quench on the learned potential PET-MAD-S 1.6, 6 runs (98 atoms): 2,999 to 7,248 s each on 4 vCPUs (AMD EPYC, Intel Xeon).", "r²SCAN+rVV10 relaxation in VASP, 6 runs (98 atoms): 194 to 592 s each on 16 vCPUs (AMD EPYC, Intel Xeon).", "r²SCAN response to a field in VASP, 4 runs (98 atoms): 731 to 890 s each on 16 vCPUs (Intel Xeon).", "r²SCAN response to a field in VASP (again, by damped steps, as the Born charges had missed their sum rule), 2 runs (98 atoms): 1,344 to 1,503 s each on 16 vCPUs (AMD EPYC, Intel Xeon).", "r²SCAN+rVV10 force constants in VASP, 4 runs (98 atoms): 401 to 591 s each on 16 vCPUs (AMD EPYC, Intel Xeon).", "r²SCAN+rVV10 elastic constants in VASP, 6 runs (98 atoms): 582 to 1,104 s each on 16 vCPUs (AMD EPYC, Intel Xeon).", "HSE06 levels in VASP, 4 runs (98 atoms): 85 to 225 s each on 16 vCPUs (AMD EPYC).", "r²SCAN optical spectrum in VASP, 4 runs (98 atoms): 361 to 467 s each on 16 vCPUs (AMD EPYC, Intel Xeon)."]}